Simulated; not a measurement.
{"material": "amorphous Bi₇₀Ta₃₀ oxide", "family": "optical oxide films and glasses", "design": {"base": "Bi", "second": "Ta", "second_percent": 30, "third": null, "third_percent": 0, "fourth": null, "fourth_percent": 0}, "nominal_atomic_percent": {"Bi": 25.0, "O": 64.29, "Ta": 10.71}, "method": "One cell of this glass, which learned potentials quenched from the melt and DFT then relaxed. One cell's values scatter about the glass's. Springs kept the hot anions from pairing. So fast a quench leaves more disorder than a real glass has, and the composition may really crystallise or unmix. VASP then calculated the cells in r²SCAN+rVV10 at one k-point, without spin. A cell counts as relaxed if no force is over 0.15 eV/Å. A learned potential proposes how the ions follow a strain or a field, and directions in which it slides are pinned. That can leave one cell's modulus a fifth too high. The moduli are Voigt's averages, an upper bound. Neighbours are counted within 1.32 times the cation's usual distance to its three nearest anions, and their means are over the cations. The mean bond length averages each kind of bond's median. The formation energy is from the elements' crystals and molecules, whose runs had their own cutoff and k-meshes, with no correction. The electrons' responses are plain r²SCAN's. ε∞ and the Born charges are from our DFT code, by perturbation theory on a 3×3×3 mesh, and the ions' part of κ from its r²SCAN+rVV10 forces at one k-point. For the charges and the ions' part, our DFT code first relaxed each cell's atoms and volume again, in r²SCAN+rVV10. ε∞, the other values and any relaxed structure shown are of the cells as VASP had relaxed them. The spectrum is VASP's, of independent electrons on a 2×2×2 mesh, with the empty bands raised by HSE06's shift. Tauc's line is fitted where α is 30,000 to 200,000 per cm, and no gap is given where it ends well below the cells' lowest transitions. The index is at 633 nm, from our DFT code's ε∞, with that spectrum's dispersion.", "check_against_measurements": {"summary": "Against measurements on dense films and bulk glasses of oxides and oxynitrides, this method's mean error, and its root-mean-square error in a change, were: density 1% low and 5% (45 cases); Young's modulus 18% low and 21% (29 cases); index 1% high and 3% (34 cases); dielectric constant κ 3% low and 37% (76 cases); Tauc gap 13% low and 23% (31 cases, and 1 with no value). Over amorphous materials of all sorts, they were 1% high and 2% for 50 bond lengths, and 1% high and 13% for 53 coordination numbers. No formation energy or thermal conductivity was compared. Those cases had ε∞, the Born charges and the forces from VASP, so the index and κ with our DFT code's haven't been compared with measurements.", "properties": {"density": {"bar": "met", "least_change_taken_as_resolved": "12%"}, "Young's modulus": {"bar": "missed, with an error in a change of 21% (23% among films), against a bar of 11% and 64% for predicting no change", "least_change_taken_as_resolved": "26%"}, "refractive index": {"bar": "missed, with an error in a change of 4.1% among films, against a bar of 3.5% and 19% for predicting no change", "least_change_taken_as_resolved": "7%"}, "dielectric constant κ": {"bar": "missed, with an error in a change of 37% (45% among films), against a bar of 15% and 90% for predicting no change", "least_change_taken_as_resolved": "57%"}, "Tauc gap": {"bar": "missed, with an error in a change of 23%, against a bar of 9% and 39% for predicting no change", "least_change_taken_as_resolved": "26%"}, "mean bond length": {"bar": "missed, with an error in a change of 2.7% among films, against a bar of 2% and 22% for predicting no change", "least_change_taken_as_resolved": "4%"}, "mean coordination number": {"bar": "missed, with an error in a change of 13% (15% among films), against a bar of 10% and 69% for predicting no change", "least_change_taken_as_resolved": "17%"}}}, "atoms_in_the_cell": {"Bi": 25, "O": 65, "Ta": 11}, "density_g_per_cm3": 8.287, "youngs_modulus_gpa": 61.403, "mean_coordination": 5.444, "mean_bond_length_angstrom": 2.195, "formation_energy_ev_per_atom": -1.988, "static_dielectric_constant": 26.734, "refractive_index": 2.279, "tauc_gap_ev": 3.63, "bulk_modulus_gpa": 47.155, "shear_modulus_gpa": 23.93, "electronic_dielectric_constant": 4.892, "hse06_gap_between_levels_at_gamma_ev": 3.852, "failures": [], "structure_from_the_learned_potential": {"cubic_cell_side_angstrom": 11.969, "positions_angstrom": {"Bi": [[6.428, 4.181, 9.816], [0.299, 3.087, 8.968], [1.116, 11.868, 0.291], [9.236, 6.222, 10.916], [3.21, 2.63, 11.018], [11.922, 2.35, 4.264], [9.237, 1.314, 8.692], [7.076, 6.892, 7.421], [0.682, 8.982, 3.7], [7.36, 4.156, 1.59], [2.526, 0.699, 5.847], [3.75, 1.766, 2.656], [0.99, 5.611, 5.656], [9.402, 9.558, 9.453], [3.663, 7.16, 8.091], [2.621, 11.129, 9.17], [2.085, 8.453, 0.555], [10.301, 6.032, 2.508], [6.842, 9.476, 11.626], [7.082, 7.714, 3.521], [4.585, 6.378, 11.435], [7.266, 10.44, 6.66], [6.347, 2.119, 6.382], [9.669, 9.338, 1.695], [9.925, 8.116, 5.767]], "O": [[11.085, 4.692, 6.464], [4.717, 11.05, 9.813], [2.949, 5.911, 3.827], [1.514, 7.386, 7.937], [4.789, 4.313, 11.329], [9.74, 4.397, 0.939], [9.557, 7.918, 3.576], [2.137, 1.63, 3.971], [10.176, 3.708, 8.939], [9.872, 7.339, 0.85], [8.909, 10.243, 11.786], [7.405, 10.602, 9.616], [0.612, 4.715, 3.747], [8.586, 5.96, 6.239], [8.356, 8.658, 7.758], [8.237, 5.587, 2.814], [7.462, 11.829, 4.862], [9.395, 11.348, 7.529], [11.927, 2.611, 11.078], [1.091, 7.389, 2.274], [1.988, 10.376, 11.003], [6.69, 11.687, 11.863], [1.987, 2.829, 6.491], [11.187, 1.29, 7.72], [5.454, 6.07, 9.307], [9.631, 1.83, 0.658], [8.621, 11.768, 1.918], [0.521, 5.152, 9.74], [2.848, 3.657, 2.127], [10.697, 10.096, 5.509], [7.626, 8.947, 1.734], [7.718, 1.539, 10.658], [9.966, 0.159, 10.471], [4.519, 3.594, 5.129], [2.049, 0.976, 10.005], [8.197, 8.031, 10.487], [0.565, 7.866, 11.252], [5.25, 9.063, 3.273], [0.293, 0.383, 5.349], [7.75, 8.823, 5.282], [2.569, 9.103, 4.653], [5.083, 9.744, 6.216], [2.904, 0.834, 0.957], [2.944, 6.907, 10.07], [3.389, 5.406, 6.92], [8.509, 3.033, 6.817], [2.849, 6.07, 0.802], [0.031, 7.348, 4.973], [3.091, 3.504, 9.01], [4.02, 11.718, 4.253], [8.21, 5.485, 8.703], [5.635, 6.468, 5.238], [0.45, 10.684, 7.832], [11.924, 2.098, 2.121], [7.318, 5.443, 11.593], [10.823, 7.402, 9.107], [1.142, 10.131, 1.594], [6.709, 0.855, 8.163], [4.272, 1.614, 6.911], [0.37, 4.644, 1.118], [9.893, 1.438, 4.138], [5.644, 3.722, 7.599], [5.013, 1.766, 10.382], [7.244, 2.259, 3.124], [5.565, 5.057, 2.668]], "Ta": [[1.857, 5.231, 2.192], [11.151, 3.092, 0.729], [0.595, 6.97, 9.567], [3.634, 3.511, 7.241], [8.304, 0.811, 3.488], [4.266, 9.887, 4.571], [6.142, 0.289, 9.959], [8.689, 0.378, 11.856], [4.656, 5.249, 4.268], [11.24, 11.495, 6.744], [9.418, 4.539, 7.333]]}}, "structure_relaxed_by_dft": {"cubic_cell_side_angstrom": 11.827, "positions_angstrom": {"Bi": [[6.328, 4.073, 9.688], [0.324, 3.014, 8.784], [1.031, 11.819, 0.257], [9.129, 6.111, 10.831], [3.101, 2.668, 10.905], [0.024, 2.344, 4.25], [9.121, 1.314, 8.557], [6.986, 6.852, 7.229], [0.61, 8.978, 3.678], [7.256, 4.067, 1.592], [2.535, 0.608, 5.721], [3.808, 1.791, 2.589], [1.029, 5.57, 5.642], [9.41, 9.41, 9.4], [3.662, 7.08, 7.915], [2.564, 11.002, 9.0], [2.045, 8.417, 0.537], [10.214, 5.954, 2.524], [6.752, 9.357, 11.505], [7.003, 7.506, 3.489], [4.559, 6.343, 11.292], [7.2, 10.312, 6.746], [6.274, 2.052, 6.208], [9.545, 9.276, 1.732], [9.816, 7.984, 5.754]], "O": [[11.013, 4.612, 6.521], [4.648, 10.895, 9.707], [2.892, 5.898, 3.832], [1.498, 7.093, 7.715], [4.72, 4.254, 11.257], [9.586, 4.415, 0.892], [9.399, 7.824, 3.576], [2.174, 1.604, 3.876], [9.999, 3.543, 8.885], [9.691, 7.26, 0.873], [8.823, 10.151, 11.653], [7.36, 10.532, 9.5], [0.578, 4.648, 3.698], [8.521, 5.856, 6.115], [8.325, 8.561, 7.725], [8.165, 5.388, 2.925], [7.41, 11.621, 4.855], [9.302, 11.151, 7.397], [11.806, 2.543, 10.95], [1.064, 7.321, 2.268], [1.884, 10.285, 10.836], [6.598, 11.605, 11.738], [1.936, 2.772, 6.399], [11.098, 1.279, 7.493], [5.278, 5.971, 9.164], [9.434, 1.899, 0.698], [8.595, 11.619, 1.915], [0.461, 5.08, 9.695], [2.849, 3.672, 2.103], [10.535, 9.977, 5.297], [7.484, 8.912, 1.752], [7.639, 1.574, 10.475], [9.932, 0.219, 10.382], [4.493, 3.401, 4.984], [1.958, 1.032, 9.766], [8.1, 7.947, 10.387], [0.493, 7.791, 11.128], [5.099, 8.801, 3.278], [0.35, 0.258, 5.14], [7.553, 8.533, 5.37], [2.469, 9.157, 4.713], [4.962, 9.532, 6.254], [2.891, 0.913, 0.848], [2.87, 7.007, 9.927], [3.499, 5.312, 6.568], [8.405, 2.934, 6.721], [2.804, 6.056, 0.756], [0.016, 7.27, 4.919], [3.006, 3.633, 8.869], [4.136, 11.609, 4.215], [8.097, 5.389, 8.599], [5.68, 6.335, 5.217], [0.46, 10.483, 7.653], [11.77, 2.074, 2.091], [7.178, 5.406, 11.481], [10.737, 7.369, 8.93], [1.057, 10.088, 1.584], [6.653, 0.818, 8.027], [4.21, 1.545, 6.899], [0.343, 4.645, 1.088], [9.788, 1.435, 4.208], [5.598, 3.66, 7.485], [4.914, 1.804, 10.185], [7.137, 2.207, 3.158], [5.469, 5.034, 2.695]], "Ta": [[1.832, 5.244, 2.179], [11.015, 3.091, 0.706], [0.636, 6.874, 9.451], [3.599, 3.437, 7.13], [8.24, 0.776, 3.502], [4.233, 9.753, 4.572], [6.05, 0.306, 9.832], [8.599, 0.402, 11.711], [4.571, 5.16, 4.31], [11.115, 11.338, 6.579], [9.288, 4.455, 7.276]]}}, "run_times": ["r²SCAN response to a field in our DFT code, 8 runs (100 to 101 atoms): 39 to 59 s each on one H100.", "r²SCAN+rVV10 relaxation in our DFT code, 4 runs (100 to 101 atoms): 78 to 460 s each on 8 vCPUs (AMD EPYC, Intel Xeon).", "r²SCAN+rVV10 force constants in our DFT code, along moves proposed by the learned potential PET-MAD-S 1.6, 4 runs (100 to 101 atoms): 262 to 1,157 s each on 8 vCPUs (AMD EPYC, Intel Xeon)."]}